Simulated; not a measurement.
{"formula": "Y2ReB6", "space_group": "Pbam", "property": "electric field gradients and quadrupole couplings", "method": {"name": "r²SCAN", "program": "dft", "known_error": "In our tests on 74 crystals, 83 quadrupole couplings of various elements lay typically 10% from the measured ones, and within 25% four times in five, though small ones can be far off."}, "notes": ["The gradients are for atoms at rest. Vzz is the tensor's principal value of largest size. A coupling is the size of eQVzz/h, for the isotope's tabulated quadrupole moment Q (Stone, IAEA, INDC(NDS)-0833, 2021). A site's number counts its element's sites in the structure's order. The gradients are calculated with harder PAW data than usual, which can change the gradients at elements other than Re by about a tenth.", "Spin–orbit coupling is left out, which can move the gradients at and beside Re. In our tests it moved some heavy elements' by next to nothing, and Bi's in Bi₂Se₃ by over half."], "caution": "Some of these results are doubtful; see the notes after them.", "values": {"sites": {"Y1": {"Vzz_1e21_V_per_m2": -1.44, "asymmetry": 0.89}, "Y2": {"Vzz_1e21_V_per_m2": 2.86, "asymmetry": 1.0}, "Re": {"Vzz_1e21_V_per_m2": 10.7, "asymmetry": 0.36, "Vzz_axis": "at 76° to its shortest bond (to B)", "isotope": "187Re", "quadrupole_coupling_size_MHz": 501, "highest_NQR_line_MHz": 147}, "B1": {"Vzz_1e21_V_per_m2": -0.35, "asymmetry": 0.54, "isotope": "11B", "quadrupole_coupling_size_MHz": 0.344, "highest_NQR_line_MHz": 0.18}, "B2": {"Vzz_1e21_V_per_m2": -0.64, "asymmetry": 0.8, "isotope": "11B", "quadrupole_coupling_size_MHz": 0.627, "highest_NQR_line_MHz": 0.345}, "B3": {"Vzz_1e21_V_per_m2": -0.58, "asymmetry": 0.52, "isotope": "11B", "quadrupole_coupling_size_MHz": 0.567, "highest_NQR_line_MHz": 0.296}, "B4": {"Vzz_1e21_V_per_m2": -0.7, "asymmetry": 0.94, "isotope": "11B", "quadrupole_coupling_size_MHz": 0.688, "highest_NQR_line_MHz": 0.392}, "B5": {"Vzz_1e21_V_per_m2": 0.65, "asymmetry": 0.94, "isotope": "11B", "quadrupole_coupling_size_MHz": 0.636, "highest_NQR_line_MHz": 0.362}, "B6": {"Vzz_1e21_V_per_m2": -0.35, "asymmetry": 0.55, "isotope": "11B", "quadrupole_coupling_size_MHz": 0.343, "highest_NQR_line_MHz": 0.18}}}, "structure": {"cell": {"a": 9.178, "b": 11.556, "c": 3.68}, "sites": [["Y", "4g", 0.0575, 0.1305, 0], ["Y", "4g", 0.1763, 0.4141, 0], ["Re", "4g", 0.1382, 0.6792, 0], ["B", "4h", 0.0174, 0.2883, 0.5], ["B", "4h", 0.0533, 0.5675, 0.5], ["B", "4h", 0.1001, 0.9719, 0.5], ["B", "4h", 0.1306, 0.8139, 0.5], ["B", "4h", 0.2089, 0.2347, 0.5], ["B", "4h", 0.2516, 0.082, 0.5]], "relaxed_in": "r²SCAN", "starting_structure": "a measured one from the Crystallography Open Database"}, "ground_state": {"method": "r²SCAN", "program": "dft", "energy_above_hull_meV_per_atom": 0, "magnetic_order": "none"}, "notes_on_the_results": {"notes": ["By Löwdin's projections, Re's d orbitals hold 5.80 electrons, and dxy + dx²−y² − (dxz + dyz)/2 − dz² is 0.00, with z along the axis of Vzz. These counts move charge from anions to cations, so they compare only between sites with like neighbours, and to about 0.03 electron. A positive imbalance makes Vzz more positive, but uneven p orbitals, which aren't counted, often outweigh it.", "At Y1, Y2, B1, B2, B3, B4, B5 and B6, a coarser mesh of k-points may change the gradient by up to a quarter, or by 0.04 × 10²¹ V/m² where it is small.", "Where the asymmetry is near 1, Vzz's sign and axis say little."]}, "run_times": {"this_property": ["r²SCAN single point with electric field gradients, 2 runs (36 atoms, 800 eV cutoff): 37 s (144 k-points) and 44 s (240 k-points) on 16 vCPUs (AMD EPYC).", "r²SCAN single point (36 atoms, 240 k-points): 26 s on 16 vCPUs (AMD EPYC).", "Together these used 29 vCPU-minutes."]}}